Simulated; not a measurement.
{"property": "capture of carriers at a defect's level", "host": "diamond", "formula": "C", "space_group": "Fd-3m", "defect": "Mg on a site of C next to S on a site of C", "symbol": "Mg_C–S_C", "level": "(+1/0)", "series": ["Capture at the levels of Mg_C–S_C in diamond", "Capture at the (+1/0) level of Mg_C in diamond, alone and with a neighbouring defect", "Capture at the (+1/0) level of S_C in diamond, alone and with a neighbouring defect"], "method": "Every value is calculated by DFT, and not measured, in our plane-wave PAW DFT code. Each is under its method's name: the screened hybrid HSE06; DD-r²SCAN, which is r²SCAN with a share of 1/ε∞ = 0.173 of unscreened exact exchange; the middle-range hybrid HISS; or plain r²SCAN, whose gap is too narrow. The cell has 216 sites, on r²SCAN's lattice, with a shifted 2×2×2 k-mesh and smooth cutoffs centred on 390 eV (HSE06, DD-r²SCAN, HISS and r²SCAN). Each charge's start came from a search of many sites, shapes and spins in r²SCAN and HSE06, on an earlier build. HSE06 relaxed those starts. To find two states that a downhill path joins, one charge's structure is then given the other charge and relaxed. Each method relaxed both states at those spins, and followed each along the line through the minima, with closed shells kept unpolarised. Lower electronic states were searched for at both minima's structures, and not at the other points. The points take a looser SCF tolerance than the default, which moved a test's energy by under 0.2 meV. Where the carrier leaves its orbital on the defect, the difference of the two curves is extended as a straight line. Levels have Kumagai and Oba's correction (Phys. Rev. B 89, 195205), and count from that method's own band edges. Cross-sections follow Alkauskas, Yan and Van de Walle (Phys. Rev. B 90, 075202), on each method's anharmonic curves. All take HSE06's electron–phonon coupling with the bands within 26 meV of the edge, uncorrected for the cell's charge, and a point charge's Sommerfeld factor at HSE06's harmonic mean mass. That analysis is by our own code. There is no spin–orbit coupling, dispersion term, vibrational entropy or narrowing of the gap by vibrations.", "lab_check": {"result": "This kind missed most of the marks that were set before it was compared with measurements. Only its levels passed. The figures are HSE06's, mostly for Si, Ge and GaN, and no gate oxide or silicon nitride was checked.", "levels": "Passed in HSE06 and DD-r²SCAN, and missed in the other two. 55 of 57 were found, and missed by 0.13 eV on average (10% of the gap), and by up to 0.67. DD-r²SCAN's missed by 0.13, HISS's by 0.18 and r²SCAN's by 0.28. Differences within a host missed by 0.14 eV, which is 90% of their mean size, though those over 0.2 eV had the right sign in 93% of pairs. The only three in oxides (Ga₂O₃ and ZnO) were all about 0.4 eV too shallow (34 to 71% of their depth). HSE06's gaps of GaN and AlN are 8% too narrow, and the other hybrids' 5 to 16% too wide. Oxides' gaps may be further off.", "relaxation_energies": "Missed. 20 were too large by 0.17 eV on average (53% of the measured mean), as an offset and not a factor, and the other hybrids' were larger still. In GaN about 0.07 eV of that comes from how the measured ones are defined. Changes within a host were good to 28%, and those over 0.1 eV had the right sign in 96% of pairs. Ten phonon energies were 37% too low, largely as they leave out the ions beyond the cell.", "light": "Missed. All 16 energies were too low, by 0.45 eV on average (17%; DD-r²SCAN's missed by 12% and HISS's by 11%) and by up to 1.3 in ZnO, though changes over 0.2 eV within a host all had the right sign. Ten widths in GaN were within 11% on average, but their order was unreliable.", "cross_sections": "Missed badly. 30 of 44 got a value. The 16 that release under three times their relaxation energy were off by a median factor of 10, and by up to 10⁵. The other 14 were off by a median factor of about 6,000, and by up to 10¹⁰ or more, nearly all too low, as were all 7 at attractive centres.", "barriers": "Missed. The cross-sections' own had a value for only 11, which missed by 0.02 eV on average, or as much as their size. Of the 16 classical barriers on the curves, 8 were under 0.1 eV, and the rest were 0.12 to 2.3 eV. So a high barrier or a small cross-section here doesn't show that the real capture is slow."}, "known_error": "A random sample, of 69 levels of 25 defects, was repeated in HSE06 in a cell about twice as large, at one k-point. In gaps over 2 eV the levels moved by 0.3% of the gap on average, the relaxation energies by 1.5% of their mean and the barriers by 5% of theirs. In narrower gaps those were 1.3%, 7% and 27%, the last mostly in a few cases. Cross-sections typically moved under twofold, but at worst by over 10⁵ (in Ge). By the later, fuller set of those repeats, about one in nine distances between the minima, and one in seven Huang–Rhys factors, moved by 10% or more. Searching 26 crossings in all coordinates changed their barriers by about 20% of their mean, and lowered 5 by over 0.1 eV. In a small cell, VASP's HSE06 repeated 172 sums of the two relaxation energies to 0.3% of their mean in the wider gaps, and to 0.5% in the narrower. In one more it ended in another electronic state, and was 55% higher. A barrier that rests on an extended curve is rough. Searching 61 defects again, with three times the random moves, found a lower state at 7 of their 183 stable charges (4%).", "definitions": "Q is the mass-weighted distance along the straight line from the higher charge's minimum (x = 0) to the lower's (x = 1). A charge's relaxation energy is its energy at the other's structure above its own minimum. Its phonon energy is from the cell's curvature along Q about that minimum, and its Huang–Rhys factor counts the phonons in its relaxation. A barrier on the curves is the least classical energy at which the two states meet, with the carrier at its band's edge. Tunnelling or a crossing off the line can make a real activation energy far lower, and a repulsive centre's field adds to it. Marcus's is (released − λ)²/4λ, for the mean relaxation energy λ, where the two are within twofold. A capture is inverted if it releases more than the final charge's relaxation energy. Light's energies are vertical ones, between the level and that band's edge. They're given where they lie in the gap and both charges keep the carrier on the defect, and don't show that it glows. A width is at half height, for a Gaussian. It takes one vibration along the line for all those in the cell, and so is narrower than they would give wherever soft and stiff ones both take part. A cross-section is for direct capture by many phonons alone, into one final structure, and is the coefficient over √(3kT/m), with the density-of-states mass. It leaves out capture through excited or hydrogen-like states, other vibrations, Auger capture and light, so a real one can be far larger. The carrier is taken to be in its band, though many oxides trap holes by themselves. A host's atom between the sites, with an empty site beside it, has sometimes just swung aside by about 1 Å, with its bonds whole. A small v is a vacancy.", "notes_with_values_in_HSE06_unless_they_name_another_method": ["Some of these results are doubtful; see the notes after them."], "band_gap_eV": {"HSE06": 5.29, "DD-r²SCAN": 5.59, "HISS": 6.02, "r²SCAN": 4.36}, "level_above_valence_band_eV": {"HSE06": 1.04, "DD-r²SCAN": 1.2, "HISS": 1.48, "r²SCAN": 0.73}, "distance_between_the_minima_u½Å": {"HSE06": 0.73, "DD-r²SCAN": 0.73, "HISS": 0.59, "r²SCAN": 0.64}, "longest_move_of_an_atom_Å": {"HSE06": 0.09, "DD-r²SCAN": 0.09, "HISS": 0.11, "r²SCAN": 0.08}, "states": [{"charge": 1, "net_spin_μB": 1, "structure_in_HSE06": "One Mg lies 0.88 Å from a 4-fold site of C, with 9 C at 1.82 to 2.24 Å and 1 S at 2.17 Å. One S lies on a 4-fold site of C, with 3 C at 1.75 Å and 1 Mg at 2.17 Å. Those two atoms are 2.17 Å apart.", "relaxation_energy_eV": {"HSE06": 0.16, "DD-r²SCAN": 0.16, "HISS": 0.28, "r²SCAN": 0.13}, "phonon_energy_meV": {"HSE06": 51, "DD-r²SCAN": 52, "HISS": 81, "r²SCAN": 54}, "Huang_Rhys_factor": {"HSE06": 3.1, "DD-r²SCAN": 3.1, "HISS": 3.5, "r²SCAN": 2.5}}, {"charge": 0, "net_spin_μB": 0, "structure_in_HSE06": "One Mg lies 0.79 Å from a 4-fold site of C, with 9 C at 1.80 to 2.30 Å and 1 S at 2.15 Å. One S lies on a 4-fold site of C, with 3 C at 1.73 Å and 1 Mg at 2.15 Å. Those two atoms are 2.15 Å apart.", "relaxation_energy_eV": {"HSE06": 0.17, "DD-r²SCAN": 0.18, "HISS": 0.29, "r²SCAN": 0.15}, "phonon_energy_meV": {"HSE06": 51, "DD-r²SCAN": 52, "HISS": 85, "r²SCAN": 54}, "Huang_Rhys_factor": {"HSE06": 3.4, "DD-r²SCAN": 3.5, "HISS": 3.4, "r²SCAN": 2.7}}], "electron_capture": {"reaction": "Mg_C–S_C(+1) + e⁻ → Mg_C–S_C(0)", "centre": "attractive", "energy_released_eV": {"HSE06": 4.25, "DD-r²SCAN": 4.39, "HISS": 4.54, "r²SCAN": 3.62}, "barrier_rests_on_an_extended_curve_in": "HISS", "barrier_on_the_curves_eV": {"HSE06": "over 2.5", "DD-r²SCAN": "over 2.5", "HISS": "over 2.5", "r²SCAN": "over 2.5"}, "Marcus's_barrier_eV": {"HSE06": "over 2.5", "DD-r²SCAN": "over 2.5", "HISS": "over 2.5", "r²SCAN": "over 2.5"}, "emitted_light_eV": {"HSE06": 4.08, "DD-r²SCAN": 4.21, "HISS": 4.26, "r²SCAN": 3.48}, "its_width_at_0_K_eV": {"HSE06": 0.23, "DD-r²SCAN": 0.24, "HISS": 0.35, "r²SCAN": 0.22}, "absorbed_light_that_frees_the_carrier_eV": {"HSE06": 4.41, "DD-r²SCAN": 4.55, "HISS": 4.82, "r²SCAN": 3.76}, "doubts_on_the_cross_section": "In HSE06 the capture releases over three times its relaxation energy, where one vibration gives far too little, and other routes usually take over. An attractive centre often captures much faster through its hydrogen-like states.", "direct_multiphonon_cross_section_at_300_K_cm²": {"HSE06": "under 1e-24", "DD-r²SCAN": "under 1e-24", "HISS": "under 1e-24", "r²SCAN": "under 1e-24"}, "in_HSE06": {"coupling_eV_per_u½Å": 0.028, "coupling_taken_at": "Mg_C–S_C(0)", "Sommerfeld_factor_at_300_K": 17.0}}, "hole_capture": {"reaction": "Mg_C–S_C(0) + h⁺ → Mg_C–S_C(+1)", "centre": "neutral", "energy_released_eV": {"HSE06": 1.04, "DD-r²SCAN": 1.2, "HISS": 1.48, "r²SCAN": 0.73}, "barrier_rests_on_an_extended_curve_in": "HSE06, DD-r²SCAN, HISS and r²SCAN", "Marcus's_barrier_eV": {"HSE06": 1.17, "DD-r²SCAN": 1.54, "HISS": 1.25, "r²SCAN": 0.63}, "emitted_light_eV": {"HSE06": 0.88, "DD-r²SCAN": 1.04, "HISS": 1.19, "r²SCAN": 0.6}, "its_width_at_0_K_eV": {"HSE06": 0.2, "DD-r²SCAN": 0.2, "HISS": 0.36, "r²SCAN": 0.19}, "absorbed_light_that_frees_the_carrier_eV": {"HSE06": 1.21, "DD-r²SCAN": 1.38, "HISS": 1.76, "r²SCAN": 0.88}, "doubts_on_the_cross_section": "In HSE06 the capture releases over three times its relaxation energy, where one vibration gives far too little, and other routes usually take over.", "direct_multiphonon_cross_section_at_300_K_cm²": {"HSE06": 1.4e-23, "DD-r²SCAN": "under 1e-24", "HISS": 1.1e-21, "r²SCAN": 6.6e-20}, "in_HSE06": {"coupling_eV_per_u½Å": 0.026, "coupling_taken_at": "Mg_C–S_C(+1)", "Sommerfeld_factor_at_300_K": 1.0, "coefficient_at_300_K_cm³_per_s": 2.1e-16, "cross_section_cm²": {"150 K": 2.6e-24, "450 K": 1.2e-22}, "its_activation_energy_near_300_K_eV": 0.11}}, "agreement_between_methods": {"the_level_lies": {"in the gap's lower half": "HSE06, DD-r²SCAN, HISS and r²SCAN"}, "the_lower_barrier_on_the_curves_is": {"the hole's": "HSE06, DD-r²SCAN, HISS and r²SCAN"}, "the_electron's_capture_is": {"inverted": "HSE06, DD-r²SCAN, HISS and r²SCAN"}, "the_hole's_capture_is": {"inverted": "HSE06, DD-r²SCAN, HISS and r²SCAN"}, "range_of_λ_among_the_hybrids_as_percent_of_its_mean": 58}, "atoms_in_HSE06": {"orbital_that_takes_the_carrier": "By Löwdin's projections at x = 0.5 and one k-point, which can make like atoms differ, it has 18% on C6 (mostly p), 17% on C5 (mostly p), 17% on C4 (mostly p) and 15% on S1 (mostly p), and 4% on the half of the atoms that is furthest from the defect.", "bonds_and_near_distances_that_change_most_Å_from_+1_to_0": ["C10–Mg1 2.239 → 2.303", "C11–Mg1 2.239 → 2.303", "C12–Mg1 2.239 → 2.303", "C7–Mg1 1.950 → 2.009", "C8–Mg1 1.950 → 2.009", "C9–Mg1 1.950 → 2.009"], "columns": "atom | place at x = 0, in Å from the defect's middle | move to x = 1, in Å | moments at x = 0 and 1, in μB", "nearest_atoms": ["Mg1 | -0.62 0.62 -0.62 | 0.05 -0.05 0.05 | 0.06 0.00", "S1 | 0.62 -0.62 0.62 | 0.04 -0.05 0.05 | 0.10 0.00", "C1 | 1.72 0.20 1.72 | 0.02 -0.01 0.02 | 0.00 0.00", "C2 | 1.72 -1.72 -0.20 | 0.02 -0.02 0.01 | 0.00 0.00", "C3 | -0.21 -1.72 1.72 | 0.01 -0.02 0.02 | 0.00 0.00", "C4 | -1.12 -1.05 -1.12 | -0.03 0.02 -0.03 | 0.15 0.00", "C5 | -1.12 1.12 1.05 | -0.03 0.03 -0.02 | 0.15 0.00", "C6 | 1.05 1.12 -1.12 | -0.02 0.03 -0.03 | 0.15 0.00", "C7 | -0.04 1.94 -1.94 | 0.00 0.00 0.00 | 0.03 0.00", "C8 | -1.94 1.94 -0.04 | 0.00 0.00 0.00 | 0.02 0.00", "C9 | -1.94 0.04 -1.94 | 0.00 0.00 0.00 | 0.02 0.00", "C10 | -0.99 2.80 -0.99 | 0.00 -0.01 0.00 | 0.00 0.00", "C11 | -0.99 0.99 -2.80 | 0.00 0.00 0.01 | 0.00 0.00", "C12 | -2.81 0.99 -0.99 | 0.01 0.00 0.00 | 0.00 0.00"]}, "curves_in_HSE06": {"columns": "x | Q in u½Å | the cell's energy in eV above its own minimum, of Mg_C–S_C(+1) | of Mg_C–S_C(0). Brackets mark a point that the curve leaves out, as one charge's electrons are changing their state there or before it, and a dash one that wasn't obtained.", "points": ["-3.59 | -2.62 | 2.613 | 4.233", "-2.70 | -1.97 | 1.416 | 2.665", "-1.83 | -1.34 | 0.620 | 1.503", "-0.93 | -0.68 | 0.152 | 0.671", "0.00 | 0.00 | 0.000 | 0.173", "0.25 | 0.18 | 0.010 | 0.096", "0.50 | 0.37 | 0.040 | 0.042", "0.75 | 0.55 | 0.089 | 0.010", "1.00 | 0.73 | 0.156 | 0.000", "1.91 | 1.40 | (0.321) | 0.133", "2.95 | 2.15 | – | 0.591", "4.02 | 2.93 | – | 1.405", "5.10 | 3.72 | – | 2.626"]}, "host_crystal": {"primitive_cell_Å": ["0.0000 1.7799 -1.7799", "-1.7799 -1.7799 0.0000", "0.0000 1.7799 1.7799"], "supercell_matrix": [[-3, 0, 3], [-3, 0, -3], [-3, -6, -3]], "nearest_image_Å": 10.7, "means_over_directions_in_r²SCAN": {"optical_permittivity": 5.78, "static_permittivity": 5.78}, "masses_of_one_band_and_valley_in_HSE06": {"electron": {"density_of_states": 0.48, "harmonic_mean": 0.37}, "hole": {"density_of_states": 0.61, "harmonic_mean": 0.33}}}, "notes_on_the_results": {"notes_with_values_in_HSE06_unless_they_name_another_method": ["This Mg_C–S_C(+1) lies 0.06 eV above the lowest that was found at that charge. The level between the two charges' lowest states is at 1.10 eV from the valence band's edge."]}, "run_times": ["HSE06 relaxation and search for lower electronic states in our DFT code, 3 runs (216 atoms): 24 to 34 s each on one H100.", "HSE06 in our DFT code: both charges' relaxations, the points of both curves, and the searches for lower electronic states (216 atoms): 179 s on one H100.", "HSE06 relaxation of the perfect supercell, and band edges in the primitive cell, in our DFT code (216 atoms): 9 s on one H200.", "HSE06 electron–phonon couplings with the band edges in our DFT code (216 atoms): 103 s on one H100.", "DD-r²SCAN in our DFT code: both charges' relaxations, the points of both curves, and the searches for lower electronic states (216 atoms): 232 s on one H100.", "DD-r²SCAN relaxation of the perfect supercell, and band edges in the primitive cell, in our DFT code (216 atoms): 15 s on one H200.", "HISS in our DFT code: both charges' relaxations, the points of both curves, and the searches for lower electronic states (216 atoms): 236 s on one H100.", "HISS relaxation of the perfect supercell, and band edges in the primitive cell, in our DFT code (216 atoms): 27 s on one H200.", "r²SCAN in our DFT code: both charges' relaxations, the points of both curves, and the searches for lower electronic states (216 atoms): 962 s on 32 vCPUs (AMD EPYC 9755).", "r²SCAN relaxation of the perfect supercell, and band edges in the primitive cell, in our DFT code (216 atoms): 27 s on 32 vCPUs (Intel Xeon)."]}